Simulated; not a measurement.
{"formula": "PbV2O6", "space_group": "C2/m", "property": "Seebeck coefficient against doping and temperature", "of": {"carriers": "holes"}, "method": {"name": "Boltzmann equation at a constant relaxation time, on r²SCAN's bands with spin–orbit coupling and without rVV10", "program": "The DFT code and BoltzTraP2 26.3.1", "known_error": "In our only tests with gaps over 1 eV in r²SCAN, on three oxides and TiCoSb, whose gaps reach 2.2 eV, it fell short of all 14 measured coefficients, typically by a third. Our checks add no k-points between the lines that a note describes, so a value can occasionally be off by several times what they show, above all where many bands cross near an edge, as in a supercell."}, "notes": ["Each mass is that of one parabolic band with as many holes and the same conductivity or Seebeck coefficient.", "While one sign of carrier conducts, the coefficient depends on how the relaxation time changes with energy, and not on its length. The second set of values has scattering in proportion to the density of states, which in doped crystals missed measurements by more, nearly always falling short, and sometimes had the wrong sign.", "Doping only moves the Fermi level in the static crystal's bands, which is crude at 10²¹ per cm³. Phonon drag and polarons are left out, and whether the crystal can be so doped or so heated isn't calculated.", "The remaining notes are on the crystal's structure and ground state.", "In our tests on thirteen oxides of pentavalent V, the gap in r²SCAN was from 13% narrower than the measured one to 30% wider, and more often wider."], "caution": "Some of these results are doubtful; see the notes after them.", "structure": {"cell": {"a": 15.473, "b": 3.656, "c": 9.349, "beta": 111.14}, "sites": [["Pb", "4i", 0.1243, 0, 0.2201], ["V", "4i", 0.1645, 0, 0.6324], ["V", "4i", 0.395, 0, 0.1535], ["O", "4i", 0.0934, 0, 0.4549], ["O", "4i", 0.11, 0, 0.7928], ["O", "4i", 0.2735, 0, 0.6345], ["O", "4i", 0.3332, 0, 0.3057], ["O", "4i", 0.3325, 0, 0.9711], ["O", "4i", 0.4934, 0, 0.83]], "relaxed_in": "r²SCAN+rVV10", "starting_structure": "a calculated one from the Materials Project"}, "values": {"net_doping_per_cm3": [1e+18, 1e+19, 1e+20, 1e+21], "seebeck_coefficient_microvolt_per_K": {"300 K": [713, 514, 315, 112], "600 K": [762, 564, 365, 166], "900 K": [793, 595, 396, 198]}, "seebeck_coefficient_with_scattering_by_density_of_states_microvolt_per_K": {"300 K": [736, 538, 339, 132], "600 K": [768, 569, 370, 164], "900 K": [791, 592, 394, 192]}, "seebeck_coefficient_by_axis_microvolt_per_K": {"best conducting": {"300 K": [716, 517, 318, 116], "600 K": [767, 569, 370, 172], "900 K": [796, 598, 399, 200]}, "second": {"300 K": [706, 508, 309, 100], "600 K": [747, 548, 349, 148], "900 K": [782, 584, 386, 189]}, "third": {"300 K": [723, 525, 328, null], "600 K": [810, 612, 414, 219], "900 K": [840, 641, 443, 242]}}, "conductivity_over_relaxation_time_1e18_per_ohm_m_s": {"300 K": [0.0065, 0.065, 0.64, 5.8], "600 K": [0.0057, 0.057, 0.56, 5.3], "900 K": [0.0052, 0.052, 0.52, 5.0]}, "conductivity_over_relaxation_time_by_axis_1e18_per_ohm_m_s": {"best conducting": {"300 K": [0.013, 0.13, 1.3, 12], "600 K": [0.012, 0.12, 1.2, 11], "900 K": [0.011, 0.11, 1.1, 11]}, "second": {"300 K": [0.0061, 0.061, 0.61, 5.3], "600 K": [0.0049, 0.049, 0.48, 4.3], "900 K": [0.0042, 0.042, 0.42, 3.9]}, "third": {"300 K": [0.00025, 0.0025, 0.025, null], "600 K": [0.00029, 0.0029, 0.029, 0.31], "900 K": [0.00033, 0.0033, 0.033, 0.35]}}, "fermi_level_below_the_valence_band_top_eV": {"300 K": [-0.17, -0.11, -0.05, 0.03], "600 K": [-0.37, -0.25, -0.13, 0.01], "900 K": [-0.58, -0.4, -0.22, -0.02]}, "conductivity_mass_in_electron_masses": {"300 K": [4.3, 4.3, 4.4, 4.8], "600 K": [5.0, 5.0, 5.0, 5.3], "900 K": [5.4, 5.4, 5.4, 5.7]}, "seebeck_mass_in_electron_masses": {"300 K": [5.5, 5.5, 5.3, 4.1], "600 K": [4.0, 4.0, 4.0, 3.6], "900 K": [3.4, 3.4, 3.4, 3.1]}, "highest_power_factor_over_relaxation_time_1e10_W_per_m_K2_s": {"300 K": 9.4, "600 K": 15, "900 K": 20}, "doping_at_that_power_factor_per_cm3": {"300 K": 4e+20, "600 K": 9e+20, "900 K": 1e+21}, "seebeck_coefficient_at_that_power_factor_microvolt_per_K": {"300 K": 184, "600 K": 180, "900 K": 198}, "gap_of_these_bands_eV": 2.34}, "ground_state": {"method": "r²SCAN+rVV10", "program": "dft", "energy_above_hull_meV_per_atom": 12, "magnetic_order": "none"}, "notes_on_the_results": {"notes": ["The bands have a gap of 2.34 eV, against a gap of 2.38 eV without spin–orbit coupling.", "Within 0.3 eV of their top, the valence bands have maxima at a point near k = (1, 0.44, 0) (2 valleys), at a point near k = (0.63, 0.44, −0.37) (2 valleys, 0.13 eV lower) and at the zone-boundary point k = (0, 0, 0.5) (one valley, 0.21 eV lower). Here k is in the reciprocal axes of the conventional cell. Valleys with a barrier of under 15 meV between them count as one. Where two bands cross, the interpolation can make the crossing look like a valley.", "The sums count the calculated bands' states within 1.2 eV of the band edges, with BoltzTraP2's limit on the Fermi function's argument (fd._FD_XMAX) set to 60. For the second set, our script finds the mean squared velocity at each energy in bins of 0.005 meV, on up to eight randomly shifted k-meshes.", "BoltzTraP2 interpolated the bands from 1,736 k-points that symmetry leaves distinct, and misses further points near the edges by about 1 meV. The crystal's lattice planes lie up to 8.7 Å apart, so each k-point near a band edge was put on a line of 16 across the zone, at right angles to those planes. As a check, the sums were repeated with lines of half as many, and with a Fourier series that is smoother from one line to the next, each time with other random shifts. That changes the given tables of Seebeck coefficients and conductivities by 5% or less, with a coefficient's size taken as at least 86 μV/K and at most 500. Any that it changes by over 5%, or doesn't give, is null, as is an axis's coefficient wherever its conductivity is. So is any mass or power factor that rests on one, or itself changes by over 10%, or whose best doping isn't settled.", "The values without an axis are for grains of all orientations side by side. In so low a symmetry the axes are the conductivity's principal ones, which are found anew at each doping and temperature. It can conduct under 5% as well along the third as it does at best, so the coefficient there is of little use.", "The highest power factor is sought among the dopings of 10¹⁷ to 10²¹ per cm³ that give the coefficient the carriers' own sign, and leave the Fermi level within 0.5 eV of the gap. At 900 K it is still rising at one of those limits.", "The remaining notes are on the crystal's structure and ground state.", "The crystal lies 12 meV per atom above another structure of this formula, one built by analogy with a form of PbNb₂O₆, in space group R-3."]}, "run_times": {"this_property": ["r²SCAN single point (18 atoms, 60 k-points): 51 s on 4 vCPUs (Intel Xeon).", "r²SCAN single point (18 atoms, 180 k-points): 13 s on 16 vCPUs (Intel Xeon).", "r²SCAN single point with band energies, 2 runs (18 atoms, 60 k-points): 9 s (bands at 48 k-points) and 16 s (bands at 100 k-points) on 16 vCPUs (Intel Xeon).", "r²SCAN single point with band energies (18 atoms, 60 k-points, bands at 15 k-points): 18 s on 4 vCPUs (Intel Xeon).", "r²SCAN+SOC single point with band energies, 2 runs (18 atoms, 60 k-points): 30 s (bands at 56 k-points) and 47 s (bands at 158 k-points) on 16 vCPUs (AMD EPYC).", "r²SCAN+SOC single point with band energies, 7 runs (18 atoms, 60 k-points): from 63 s to 3.6 min (both of those: bands at 222 k-points) on 16 vCPUs (Intel Xeon), summing to 17 min.", "BoltzTraP2, band interpolation and Boltzmann transport, 3 runs (18 atoms, 15 bands): from 15 s (880 irreducible k-points) to 25 s (1,736 irreducible k-points) on 4 vCPUs (Intel Xeon), summing to 62 s.", "BoltzTraP2, band interpolation and search for valleys (18 atoms, 15 bands, 190 irreducible k-points): 2 s on 4 vCPUs (AMD EPYC).", "Together these used 5.1 vCPU-hours."]}}